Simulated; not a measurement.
{"formula": "Na2CaMgF6", "space_group": "P2_1/c", "property": "Bader charges", "method": {"name": "r²SCAN, with Bader's analysis of the density", "program": "our DFT code", "known_error": "In our tests on over 100 crystals, our DFT code's and VASP's mean charges of an element differed by 0.01 e in the median, and by about 0.3 e at most, in perchlorates, where our DFT code's match a calculation with all the electrons."}, "notes": ["A Bader charge is not an oxidation state: in a salt it's usually smaller, and in an alloy it also counts how the atoms share the space.", "Our own script averages the atoms' charges, and gives any maximum of the density on a bond between two like atoms of a non-metal or metalloid to those atoms.", "The remaining notes are on the crystal's structure and ground state.", "The gap of a halide in r²SCAN is typically 25 to 35% too narrow, by our tests."], "structure": {"cell": {"a": 5.5, "b": 5.749, "c": 9.651, "beta": 124.35}, "sites": [["Na", "4e", 0.2654, 0.0584, 0.7475], ["Ca", "2a", 0, 0, 0], ["Mg", "2d", 0.5, 0, 0.5], ["F", "4e", 0.1449, 0.0574, 0.2669], ["F", "4e", 0.2668, 0.6806, 0.0594], ["F", "4e", 0.3963, 0.2109, 0.0704]], "relaxed_in": "r²SCAN", "starting_structure": "a calculated one from the Alexandria database"}, "values": {"mean_charges_e": {"Na": 0.91, "Ca": 1.66, "Mg": 1.79, "F": -0.88}, "mean_basin_volumes_Å3": {"Na": 8.4, "Ca": 11.4, "Mg": 4.4, "F": 15.6}}, "ground_state": {"method": "r²SCAN", "program": "our DFT code", "energy_above_hull_meV_per_atom": 41, "magnetic_order": "none"}, "run_times": {"this_property": ["Our DFT code, r²SCAN single point with Bader charges (20 atoms, 150 k-points): 11 s on 16 vCPUs (Intel Xeon)."]}}